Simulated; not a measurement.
{"formula": "CeNiC2", "space_group": "Amm2", "property": "magnetic order and moments", "units": {"net spin moment": "μB per formula unit", "spin moment of Ce": "μB"}, "notes": ["An atom's calculated moment is the spin within a sphere whose radius is about 0.4 of its shortest bond. That isn't what is measured: in an ionic crystal it leaves out part of the ion's spin, a tenth in one test. So no difference from a measured moment is worked out.", "A ground state's magnetic order is among collinear orders.", "A ground state's net spin moment is of the spins alone.", "A ground state's spin moment of Ce is of the spin within an atomic sphere.", "A hybrid's magnetic order is among a few collinear orders from r²SCAN's search.", "The starting structure is a calculated one from the Materials Project, with 4 atoms in the primitive cell.", "Each ground state has the lowest of a few collinear magnetic orders, which needn't be the real crystal's.", "A method without structure_from relaxed the crystal itself. Its time sums all of its runs on this crystal, with any search of magnetic orders. A method with structure_from starts from that ground state, whose runs its time leaves out, and so does one with relaxed_again_from, which then relaxes the crystal by its own method. Runs on elements and free atoms, which many crystals share, are mostly left out too. Machines differ, so like runs' times can differ severalfold. K-points are counted before symmetry."], "caution": "Some of these results are doubtful; see the notes after them.", "calculated": {"the local density approximation": [{"method": "LDA", "program": "our DFT code", "values": {"magnetic order": "none", "net spin moment": 0.0, "spin moment of Ce": 0.0}, "vCPU_hours": 0.87, "longest_run": "Our DFT code, LDA relaxation (4 atoms, 800 k-points, spin-polarised, 7 steps): 2.0 min on 4 vCPUs (AMD EPYC)"}], "GGAs": [{"method": "AM05", "program": "VASP 6.6.1", "values": {"magnetic order": "none", "net spin moment": 0.0, "spin moment of Ce": 0.0}}, {"method": "BLYP", "program": "our DFT code", "qualified_as": {"net spin moment": "in its own antiferromagnetic order"}, "values": {"magnetic order": "antiferromagnetic", "net spin moment": 0.0, "spin moment of Ce": 0.68}, "vCPU_hours": 4.1, "longest_run": "Our DFT code, BLYP single point (16 atoms, 144 k-points, spin-polarised, light settings): 2.9 min on 4 vCPUs (Intel Xeon)"}, {"method": "PBE", "program": "our DFT code", "qualified_as": {"magnetic order": "undecided", "net spin moment": "in its own antiferromagnetic order"}, "values": {"magnetic order": "antiferromagnetic", "net spin moment": 0.0, "spin moment of Ce": 0.42}, "vCPU_hours": 2.4, "longest_run": "Our DFT code, PBE relaxation (4 atoms, 4,536 k-points, spin-polarised, 5 steps): 2.3 min on 16 vCPUs (Intel Xeon)"}, {"method": "PBEsol", "program": "our DFT code", "values": {"magnetic order": "none", "net spin moment": 0.0, "spin moment of Ce": 0.0}, "vCPU_hours": 1.2, "longest_run": "Our DFT code, PBEsol relaxation (4 atoms, 4,050 k-points, 6 steps): 2.4 min on 16 vCPUs (Intel Xeon)"}, {"method": "revPBE", "program": "our DFT code", "qualified_as": {"net spin moment": "in its own antiferromagnetic order"}, "values": {"magnetic order": "antiferromagnetic", "net spin moment": 0.0, "spin moment of Ce": 0.48}, "vCPU_hours": 2.7, "longest_run": "Our DFT code, revPBE single point (16 atoms, 160 k-points, spin-polarised, light settings): 3.2 min on 4 vCPUs (AMD EPYC)"}, {"method": "RPBE", "program": "our DFT code", "qualified_as": {"net spin moment": "in its own antiferromagnetic order"}, "values": {"magnetic order": "antiferromagnetic", "net spin moment": 0.0, "spin moment of Ce": 0.52}, "vCPU_hours": 2.5, "longest_run": "Our DFT code, RPBE relaxation (4 atoms, 4,032 k-points, spin-polarised, 7 steps): 2.8 min on 16 vCPUs (Intel Xeon)"}], "GGAs with dispersion forces": [{"method": "BEEF-vdW", "program": "VASP 6.6.1", "qualified_as": {"net spin moment": "in its own antiferromagnetic order"}, "values": {"magnetic order": "antiferromagnetic", "net spin moment": 0.0, "spin moment of Ce": 0.78}}, {"method": "PBE+D3", "program": "our DFT code", "qualified_as": {"magnetic order": "undecided", "net spin moment": "in its own antiferromagnetic order"}, "values": {"magnetic order": "antiferromagnetic", "net spin moment": 0.0, "spin moment of Ce": 0.3}, "vCPU_hours": 3.5, "longest_run": "Our DFT code, PBE+D3 relaxation (4 atoms, 4,050 k-points, spin-polarised, 7 steps): 3.0 min on 16 vCPUs (Intel Xeon)"}, {"method": "revPBE+D3", "program": "our DFT code", "qualified_as": {"magnetic order": "undecided", "net spin moment": "in its own antiferromagnetic order"}, "values": {"magnetic order": "antiferromagnetic", "net spin moment": 0.0, "spin moment of Ce": 0.28}, "vCPU_hours": 2.8, "longest_run": "Our DFT code, revPBE+D3 relaxation (4 atoms, 4,050 k-points, spin-polarised, 7 steps): 2.8 min on 16 vCPUs (Intel Xeon)"}, {"method": "vdW-DF-cx", "program": "VASP 6.6.1", "qualified_as": {"magnetic order": "undecided"}, "values": {"magnetic order": "none", "net spin moment": 0.0, "spin moment of Ce": 0.0}}, {"method": "vdW-DF2", "program": "VASP 6.6.1", "qualified_as": {"magnetic order": "undecided"}, "caution": "Some of these results are doubtful; see the notes after them.", "values": {"magnetic order": "ferromagnetic", "net spin moment": 1.09, "spin moment of Ce": 0.91}, "notes_on_the_results": {"notes": ["The rougher runs and the final ones disagree by far more than their k-points explain, so they probably reached different fillings of the orbitals. So the differences from parallel spins in the list aren't couplings of the spins and aren't counted as such, and the order is in doubt."]}}], "meta-GGAs": [{"method": "LAK", "program": "VASP 6.6.1", "qualified_as": {"net spin moment": "in its own antiferromagnetic order"}, "values": {"magnetic order": "antiferromagnetic", "net spin moment": 0.0, "spin moment of Ce": 0.87}}, {"method": "revTPSS", "program": "VASP 6.6.1", "qualified_as": {"magnetic order": "undecided", "net spin moment": "in its own antiferromagnetic order"}, "values": {"magnetic order": "antiferromagnetic", "net spin moment": 0.0, "spin moment of Ce": 0.46}}, {"method": "r²SCAN", "program": "our DFT code", "qualified_as": {"magnetic order": "undecided", "net spin moment": "in its own antiferromagnetic order"}, "caution": "Some of these results are doubtful; see the notes after them.", "values": {"magnetic order": "antiferromagnetic", "net spin moment": 0.0, "spin moment of Ce": 0.76}, "vCPU_hours": 3.8, "longest_run": "Our DFT code, r²SCAN single point (8 atoms, 300 k-points, spin-polarised, light settings): 7.1 min on 4 vCPUs (Intel Xeon)"}, {"method": "r²SCAN", "program": "VASP 6.6.1", "qualified_as": {"magnetic order": "undecided", "net spin moment": "in its own antiferromagnetic order"}, "caution": "Some of these results are doubtful; see the notes after them.", "values": {"magnetic order": "antiferromagnetic", "net spin moment": 0.0, "spin moment of Ce": 0.76}}, {"method": "r²SCAN+D3", "program": "our DFT code", "qualified_as": {"magnetic order": "undecided", "net spin moment": "in its own antiferromagnetic order"}, "caution": "Some of these results are doubtful; see the notes after them.", "values": {"magnetic order": "antiferromagnetic", "net spin moment": 0.0, "spin moment of Ce": 0.74}, "vCPU_hours": 4.4, "longest_run": "Our DFT code, r²SCAN+D3 single point (16 atoms, 160 k-points, spin-polarised, light settings): 5.6 min on 16 vCPUs (Intel Xeon)"}, {"method": "r²SCAN+D4", "program": "our DFT code", "qualified_as": {"magnetic order": "undecided", "net spin moment": "in its own antiferromagnetic order"}, "caution": "Some of these results are doubtful; see the notes after them.", "values": {"magnetic order": "antiferromagnetic", "net spin moment": 0.0, "spin moment of Ce": 0.74}, "vCPU_hours": 3.2, "longest_run": "Our DFT code, r²SCAN+D4 relaxation (4 atoms, 4,032 k-points, spin-polarised, 10 steps): 3.7 min on 16 vCPUs (AMD EPYC)"}, {"method": "r²SCAN+rVV10", "program": "our DFT code", "qualified_as": {"magnetic order": "undecided", "net spin moment": "in its own antiferromagnetic order"}, "caution": "Some of these results are doubtful; see the notes after them.", "values": {"magnetic order": "antiferromagnetic", "net spin moment": 0.0, "spin moment of Ce": 0.73}, "vCPU_hours": 3.9, "longest_run": "Our DFT code, r²SCAN+rVV10 relaxation (4 atoms, 4,032 k-points, spin-polarised, 10 steps): 3.5 min on 16 vCPUs (AMD EPYC)"}], "hybrid functionals": [{"method": "B3LYP", "program": "our DFT code", "qualified_as": {"magnetic order": "undecided"}, "values": {"magnetic order": "ferromagnetic", "net spin moment": 1.07, "spin moment of Ce": 0.98}, "vCPU_hours": 46, "longest_run": "Our DFT code, B3LYP relaxation (8 atoms, 256 k-points, spin-polarised, 7 steps): 84 min on 16 vCPUs (Intel Xeon)"}, {"method": "HSE06", "program": "our DFT code", "qualified_as": {"magnetic order": "undecided"}, "values": {"magnetic order": "ferromagnetic", "net spin moment": 1.19, "spin moment of Ce": 1.0}, "vCPU_hours": 52, "longest_run": "Our DFT code, HSE06 relaxation (4 atoms, 8×8×8 k-mesh, spin-polarised, 7 steps): 91 min on 16 vCPUs (Intel Xeon)"}, {"method": "HSE06+D3", "program": "our DFT code", "qualified_as": {"magnetic order": "undecided"}, "values": {"magnetic order": "ferromagnetic", "net spin moment": 1.23, "spin moment of Ce": 0.99}, "vCPU_hours": 21, "longest_run": "Our DFT code, HSE06+D3 relaxation (4 atoms, 8×8×8 k-mesh, spin-polarised, 6 steps): 17 min on 16 vCPUs (AMD EPYC)"}, {"method": "HSEsol", "program": "our DFT code", "qualified_as": {"magnetic order": "undecided"}, "values": {"magnetic order": "ferromagnetic", "net spin moment": 1.22, "spin moment of Ce": 0.99}, "vCPU_hours": 24, "longest_run": "Our DFT code, HSEsol relaxation (8 atoms, 256 k-points, spin-polarised, 7 steps): 26 min on 16 vCPUs (Intel Xeon)"}, {"method": "PBE0", "program": "our DFT code", "qualified_as": {"magnetic order": "undecided", "net spin moment": "in its own antiferromagnetic order"}, "values": {"magnetic order": "antiferromagnetic", "net spin moment": 0.0, "spin moment of Ce": 0.97}, "vCPU_hours": 38, "longest_run": "Our DFT code, PBE0 relaxation (8 atoms, 256 k-points, spin-polarised, 7 steps): 47 min on 16 vCPUs (AMD EPYC)"}, {"method": "r²SCAN0", "program": "our DFT code", "qualified_as": {"magnetic order": "undecided", "net spin moment": "in its own antiferromagnetic order"}, "values": {"magnetic order": "antiferromagnetic", "net spin moment": 0.0, "spin moment of Ce": 0.98}, "vCPU_hours": 43, "longest_run": "Our DFT code, r²SCAN0 relaxation (8 atoms, 256 k-points, spin-polarised, 7 steps): 57 min on 16 vCPUs (AMD EPYC)"}, {"method": "r²SCANh", "program": "our DFT code", "qualified_as": {"magnetic order": "undecided"}, "values": {"magnetic order": "ferromagnetic", "net spin moment": 1.27, "spin moment of Ce": 1.01}, "vCPU_hours": 23, "longest_run": "Our DFT code, r²SCANh relaxation (4 atoms, 8×8×8 k-mesh, spin-polarised, 6 steps): 19 min on 16 vCPUs (AMD EPYC)"}]}, "without_a_value": [{"methods": ["SCAN in VASP"], "why": "Our set-up doesn't run it."}, {"methods": ["rev-vdW-DF2 in VASP", "optB86b-vdW in VASP", "optB88-vdW in VASP", "vdW-DF3-opt2 in VASP", "rVV10 in VASP", "MS2 in VASP"], "why": "It gave no result. The electrons settled in another state when the bands were calculated."}, {"methods": ["PBE+U in our DFT code"], "why": "Our set-up doesn't run it: PBE+U's Hubbard U and elements' energies were fitted to oxides, and don't hold in an alloy."}], "notes_on_the_results": {"notes_on_several_methods": [{"methods": ["r²SCAN", "r²SCAN+D3", "r²SCAN+D4", "r²SCAN+rVV10"], "note": "In our runs on such 4f spins, the parallel order and the best opposed one mostly lie within a few meV, so a difference this large probably comes from another filling of the 4f orbitals. It isn't counted as a coupling of the spins, and the order is in doubt."}]}}